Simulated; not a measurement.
{"formula": "CsMgPuF6", "space_group": "Imma", "property": "effective masses", "method": {"name": "r²SCAN without spin–orbit coupling or phonons, as the bare bands' conductivity masses, averaged over each edge's carriers at 300 K", "program": "The DFT code and BoltzTraP2 26.3.1"}, "notes": ["A carrier's mass is the harmonic mean over directions.", "The distance to the next band is the least at one k-point, among the states within 0.1 eV of the edge.", "A density-of-states mass is that of one band with both spins which would hold as many carriers.", "The moments are held in their order, which a real crystal may have lost at 300 K. Another order, even of nearly the same energy, can halve or double a heavy mass.", "Values are capped at 50 mₑ. A heavier mass is only rough, and the interpolation's noise can make it far too light.", "In reality an actinide's 5f bands are much changed by spin–orbit coupling and by correlation, which are left out, so the figures for any edge that is made of them are only a rough guide.", "Coordinates of k are in the reciprocal axes of the conventional cell.", "The remaining notes are on the crystal's structure and ground state.", "A partly filled 5f shell has several states in r²SCAN, and a calculation can end in one that is up to 0.1 eV per atom above the lowest, with another gap and another ranking of the magnetic orders.", "r²SCAN puts the filled 5f levels of plutonium too high and the empty ones too low, so the real gap may be much wider than r²SCAN's, as it was by 1.5 to 2 eV in our tests of three dioxides.", "With spin–orbit coupling a gap in r²SCAN is usually too narrow, so it needn't be nearer the real one than the gap without.", "r²SCAN can choose the wrong magnetic order, or give one to a crystal that really has none."], "caution": "Some of these results are doubtful; see the notes after them.", "values": {"electron_mass_mₑ": "over 50", "electron_masses_by_direction_mₑ": {"along b": 25, "along a": "over 50", "along c": "over 50"}, "electron_density_of_states_mass_mₑ": 23, "effective_density_of_conduction_states_at_300_K_per_cm3": 2.8e+21, "conduction_bottom_at": "near k = (0, 0.33, 0)", "distance_to_the_next_conduction_band_of_its_spin_eV": 0.0, "distance_to_the_conduction_bottom_of_the_other_spin_eV": 1.64, "hole_mass_mₑ": "over 50", "hole_masses_by_direction_mₑ": {"along b": "over 50", "along c": "over 50", "along a": "over 50"}, "hole_density_of_states_mass_mₑ": 29, "effective_density_of_valence_states_at_300_K_per_cm3": 4e+21, "valence_top_at": "zone-boundary point k = (0, 0, 1)", "distance_to_the_next_valence_band_of_its_spin_eV": 0.0, "distance_to_the_valence_top_of_the_other_spin_eV": "over 3"}, "structure": {"cell": {"a": 7.446, "b": 7.967, "c": 10.242}, "sites": [["Cs", "4e", 0, 0.25, 0.5896], ["Mg", "4c", 0.25, 0.25, 0.25], ["Pu", "4a", 0, 0, 0], ["F", "4e", 0, 0.25, 0.1859], ["F", "4e", 0, 0.25, 0.8874], ["F", "16j", 0.2364, 0.0703, 0.3842]], "relaxed_in": "r²SCAN", "starting_structure": "a calculated one from the Alexandria database"}, "ground_state": {"method": "r²SCAN", "program": "dft", "energy_above_hull_meV_per_atom": 49, "magnetic_order": "ferromagnetic", "kind_of_order_is_decided_in_this_method": false}, "notes_on_the_results": {"notes": ["Electrons, whose edge lies at a point near k = (0, 0.33, 0): 25.0 mₑ along b, 410 along a and 580 along c, with a harmonic mean of 68. Their density-of-states mass, that of one band with both spins which would hold as many carriers as all their valleys do, is 23.0 mₑ. At the edge's own wavevector, the next band of its spin lies 0.06 eV higher. Among the states within 0.1 eV of the edge, that vertical distance falls to zero. The other spin's edge lies about 1.64 eV higher.", "Holes, whose edge lies at the zone-boundary point k = (0, 0, 1): 100 mₑ along b, 1000 along c and 1200 along a, with a harmonic mean of 260. Their density-of-states mass, that of one band with both spins which would hold as many carriers as all their valleys do, is 29.2 mₑ. At the edge's own wavevector, the next band of its spin lies 0.04 eV lower. Among the states within 0.1 eV of the edge, that vertical distance falls to zero. The other spin's edge lies about 4.08 eV lower.", "HSE06 puts the conduction bottom at zone-boundary point k = (0, 0.5, 0.5), so the electrons' masses may differ from these.", "The gap of these bands, 1.34 eV, is well under HSE06's, 3.98, so their edges may be other states than the real ones, or have other shapes.", "The remaining notes are on the crystal's structure and ground state.", "The ground state's moments on plutonium are the spins alone, without the orbital moments that spin–orbit coupling brings. The real moments on plutonium, and their order, may be quite different, or they may vanish.", "The magnetic order is undecided, since the lowest states are too close to rank with confidence."], "on_the_method": {"known_error": "We have no test on magnets or on bands as narrow as its electrons' and holes', whose masses depend strongly on the functional, and whose real carriers often hop as small polarons."}}, "run_times": {"this_property": ["r²SCAN single point with band energies, 6 runs (18 atoms, 128 k-points, spin-polarised): from 44 s (bands at 108 k-points) to 2.1 min (bands at 320 k-points) on 16 vCPUs (Intel Xeon), summing to 7.8 min.", "BoltzTraP2, band interpolation and Boltzmann transport (18 atoms, 10 bands, 125 irreducible k-points): 7 s on 4 vCPUs (AMD EPYC).", "Together these used 2.1 vCPU-hours."]}}